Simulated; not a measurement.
{"material": "amorphous Ga₀.₉Zn₀.₁O₁.₄₅ on Si", "family": "amorphous insulators on silicon, germanium and other cubic channels", "design": {"channel": "Si", "host": "Ga", "guest": "Zn", "share": 0.1, "nitrogen": 0}, "what": "one periodic stack of amorphous Ga₀.₉Zn₀.₁O₁.₄₅ and Si(001), with two interfaces", "formula": "Ga50Zn6O97Si88", "method": "A stack is periodic, with two abrupt interfaces on Si(001), and has no native oxide, interlayer, hydrogen or fixed charge. The insulator has just enough extra anions to take the electrons of the faces' cut bonds. The insulator was melted and quenched between the faces by the learned potential PET-MAD, with every mass set to 25 u, under restraints that keep the channel whole, its back bonds free of anions, the anions apart and the film unpolarised. Then r²SCAN relaxed it for up to about eight steps at one k-point, with the channel's inner planes held, and lined up the two sides by the potentials at their atoms. The insulator's edges are medians over 6 cells of the glass alone, which PET-MAD quenched and r²SCAN relaxed. They are from PBE0 with 1/ε∞ of exact exchange, in one snapshot of PET-MAD's zero-point and 300 K vibrations. The channel's edges are HSE06's at r²SCAN's lattice, with the valence edge raised as spin–orbit coupling raises r²SCAN's. The code is our DFT code, but for the channel's lattice and spin–orbit shift and the glass's ε∞, which are VASP's.", "check_against_measurements": {"summary": "This method failed its check, against internal photoemission from one group on 12 channels and photoemission from seven groups on silicon. Between channels, a change in the insulator's conduction edge over the channel's valence edge was 0.68 eV off (root mean square), where 0.5 was allowed and predicting no change gives 0.70. A change of insulator was 0.69 eV off for electrons, against 0.64, and 0.87 for holes, against 0.92. Without silica, both were about twice as far off as predicting no change. Against internal photoemission, the conduction edges of insulators other than silica lay 0.5 eV too low on silicon, on average, and 0.5 eV too high on germanium. Barriers for holes were 0.7 eV too high on average, and Al₂O₃'s and HfO₂'s on silicon 0.9 to 2.3 eV too high. Nine of the alloy channels weren't compared, SiGe among them. The channel's gap, which the barrier for electrons subtracts, is unchecked, as are the density, the permittivity and the bonds.", "properties": {}}, "caveats": ["The potential feels no long-range field, and it sets where the ions near the interface end up, and so the interface's dipole. Melting eight pairs again in r²SCAN moved their mean barriers by up to 0.7 eV, and the standard errors leave that out.", "A stack has a gap if r²SCAN gives it over 0.3 eV at its one k-point. The others are averaged in, and the mean is unsound if they are the majority.", "By our own rule, a cell is partly crystallised if its cations' strongest Bragg peak is over half a perfect crystal's. Glassy ones have 0.15 to 0.4 of it, and some lie between.", "The hybrid's gaps of these glasses can miss those of real films by about 2 eV either way. Silica's is 9.9 eV against a measured 8.9 (Afanas'ev and Stesmans, 2000)."], "this_stack": {"electron_barrier_ev": -0.737, "hole_barrier_ev": 4.156, "r2scan_gap_at_one_k_point_ev": 0.483}, "mean_of_all_stacks": {"electron_barrier_ev": null, "hole_barrier_ev": null, "percent_with_a_gap": 20.0}, "partly_crystallised": false, "strongest_bragg_peak_of_the_cations": 0.201, "mean_atom_of_the_channel_faces": {"bonds_to_insulator_anions": 2.062, "bonds_to_insulator_cations": 0.0, "bonds_along_the_face": 0.0, "share_with_under_four_bonds": 0.0}, "largest_force_left_ev_angstrom": 0.09, "quench_ps": 15.0, "structure_from_learned_potential": {"lattice_angstrom": [[10.88, 0.0, 0.0], [0.0, 10.88, 0.0], [0.0, 0.0, 32.243]], "sites_fractional": [["Si", 0.008, 0.0327, 0.4323], ["Si", 0.2338, 0.2247, 0.4298], ["Si", 0.9819, 0.4823, 0.4247], ["Si", 0.2888, 0.7767, 0.4249], ["Si", 0.5107, 0.9737, 0.4255], ["Si", 0.7673, 0.2849, 0.4192], ["Si", 0.5398, 0.5208, 0.4227], ["Si", 0.7466, 0.7312, 0.4208], ["Si", 0.1332, 0.3732, 0.3851], ["Si", 0.3859, 0.1247, 0.3863], ["Si", 0.1366, 0.8826, 0.381], ["Si", 0.3843, 0.6242, 0.3835], ["Si", 0.6322, 0.3852, 0.3754], ["Si", 0.8795, 0.1309, 0.3803], ["Si", 0.6372, 0.8711, 0.3784], ["Si", 0.8883, 0.6261, 0.3796], ["Si", 0.0061, 0.2546, 0.3388], ["Si", 0.2591, 0.0064, 0.3388], ["Si", 0.0098, 0.7572, 0.3388], ["Si", 0.2531, 0.5016, 0.3408], ["Si", 0.5009, 0.2509, 0.3394], ["Si", 0.7557, 0.0043, 0.3379], ["Si", 0.5014, 0.7501, 0.338], ["Si", 0.7584, 0.5086, 0.3357], ["Si", 0.125, 0.125, 0.2952], ["Si", 0.375, 0.375, 0.2952], ["Si", 0.125, 0.625, 0.2952], ["Si", 0.375, 0.875, 0.2952], ["Si", 0.625, 0.125, 0.2952], ["Si", 0.875, 0.375, 0.2952], ["Si", 0.625, 0.625, 0.2952], ["Si", 0.875, 0.875, 0.2952], ["Si", 0.0, 0.0, 0.2531], ["Si", 0.25, 0.25, 0.2531], ["Si", 0.0, 0.5, 0.2531], ["Si", 0.25, 0.75, 0.2531], ["Si", 0.5, 0.0, 0.2531], ["Si", 0.75, 0.25, 0.2531], ["Si", 0.5, 0.5, 0.2531], ["Si", 0.75, 0.75, 0.2531], ["Si", 0.125, 0.375, 0.2109], ["Si", 0.375, 0.125, 0.2109], ["Si", 0.125, 0.875, 0.2109], ["Si", 0.375, 0.625, 0.2109], ["Si", 0.625, 0.375, 0.2109], ["Si", 0.875, 0.125, 0.2109], ["Si", 0.625, 0.875, 0.2109], ["Si", 0.875, 0.625, 0.2109], ["Si", 0.0, 0.25, 0.1687], ["Si", 0.25, 0.0, 0.1687], ["Si", 0.0, 0.75, 0.1687], ["Si", 0.25, 0.5, 0.1687], ["Si", 0.5, 0.25, 0.1687], ["Si", 0.75, 0.0, 0.1687], ["Si", 0.5, 0.75, 0.1687], ["Si", 0.75, 0.5, 0.1687], ["Si", 0.125, 0.125, 0.1265], ["Si", 0.375, 0.375, 0.1265], ["Si", 0.125, 0.625, 0.1265], ["Si", 0.375, 0.875, 0.1265], ["Si", 0.625, 0.125, 0.1265], ["Si", 0.875, 0.375, 0.1265], ["Si", 0.625, 0.625, 0.1265], ["Si", 0.875, 0.875, 0.1265], ["Si", 0.9992, 0.0031, 0.0849], ["Si", 0.2517, 0.2537, 0.0802], ["Si", 0.0021, 0.4948, 0.0837], ["Si", 0.2543, 0.751, 0.0839], ["Si", 0.4997, 0.003, 0.0813], ["Si", 0.7545, 0.2454, 0.083], ["Si", 0.4963, 0.5017, 0.0817], ["Si", 0.7513, 0.7478, 0.0867], ["Si", 0.1249, 0.3839, 0.0356], ["Si", 0.3794, 0.1303, 0.0354], ["Si", 0.1324, 0.8847, 0.045], ["Si", 0.3701, 0.6319, 0.0363], ["Si", 0.6329, 0.3756, 0.0427], ["Si", 0.8791, 0.1198, 0.0385], ["Si", 0.6371, 0.8732, 0.0433], ["Si", 0.8724, 0.6213, 0.0453], ["Si", 0.0169, 0.2319, 0.9954], ["Si", 0.2237, 0.0206, 0.9952], ["Si", 0.001, 0.7541, 0.0099], ["Si", 0.207, 0.5523, 0.9918], ["Si", 0.5049, 0.2748, 0.9957], ["Si", 0.7923, 0.9537, 0.9978], ["Si", 0.5317, 0.7372, 0.9998], ["Si", 0.7332, 0.5221, 0.9992], ["O", 0.3616, 0.7913, 0.8784], ["Ga", 0.1076, 0.0459, 0.7255], ["Zn", 0.4433, 0.4788, 0.932], ["O", 0.5035, 0.3919, 0.7117], ["O", 0.2854, 0.8725, 0.6793], ["O", 0.7011, 0.4402, 0.5338], ["Ga", 0.5895, 0.9325, 0.9308], ["Ga", 0.007, 0.2729, 0.7888], ["O", 0.4227, 0.0179, 0.6125], ["O", 0.192, 0.1202, 0.6822], ["O", 0.3727, 0.2322, 0.6486], ["O", 0.8963, 0.0447, 0.4695], ["O", 0.1067, 0.6808, 0.7193], ["Zn", 0.7358, 0.1092, 0.4861], ["Zn", 0.9402, 0.5625, 0.8449], ["Ga", 0.9075, 0.3418, 0.6552], ["Ga", 0.4002, 0.4774, 0.6681], ["Ga", 0.9524, 0.6368, 0.6189], ["Ga", 0.7752, 0.536, 0.7215], ["O", 0.0115, 0.8746, 0.7882], ["O", 0.4011, 0.6248, 0.6927], ["O", 0.9586, 0.2784, 0.952], ["O", 0.9495, 0.003, 0.607], ["O", 0.5539, 0.0766, 0.6913], ["Ga", 0.6397, 0.8592, 0.5068], ["Ga", 0.1716, 0.9094, 0.8109], ["O", 0.3044, 0.4597, 0.617], ["Ga", 0.1704, 0.4362, 0.901], ["Ga", 0.8071, 0.0267, 0.575], ["O", 0.5255, 0.4061, 0.6315], ["O", 0.5055, 0.8066, 0.9556], ["O", 0.774, 0.1645, 0.5449], ["O", 0.0953, 0.6567, 0.9854], ["O", 0.2508, 0.2443, 0.5739], ["Ga", 0.7444, 0.6036, 0.546], ["O", 0.2942, 0.9872, 0.5208], ["O", 0.9708, 0.5145, 0.6587], ["Ga", 0.4323, 0.7823, 0.6867], ["O", 0.8541, 0.7715, 0.6242], ["Zn", 0.0929, 0.5041, 0.7047], ["O", 0.0881, 0.3775, 0.7551], ["Ga", 0.1154, 0.3402, 0.575], ["Ga", 0.7159, 0.76, 0.6542], ["O", 0.5383, 0.7124, 0.815], ["O", 0.0054, 0.4765, 0.8917], ["Zn", 0.2644, 0.3512, 0.7524], ["O", 0.8763, 0.3793, 0.4355], ["O", 0.1204, 0.1285, 0.4413], ["Ga", 0.2808, 0.019, 0.6455], ["O", 0.7245, 0.8704, 0.7885], ["O", 0.0459, 0.8496, 0.5345], ["O", 0.8183, 0.049, 0.835], ["Ga", 0.2439, 0.6042, 0.811], ["O", 0.4007, 0.8756, 0.4358], ["O", 0.3152, 0.2274, 0.8249], ["Ga", 0.5053, 0.4819, 0.7619], ["Ga", 0.2947, 0.5733, 0.5736], ["O", 0.1211, 0.127, 0.9857], ["O", 0.7273, 0.9889, 0.9543], ["Ga", 0.1814, 0.8805, 0.4973], ["Ga", 0.8747, 0.9993, 0.6615], ["O", 0.4621, 0.0351, 0.9104], ["Ga", 0.5159, 0.7315, 0.8739], ["O", 0.581, 0.2114, 0.9579], ["O", 0.2896, 0.266, 0.4734], ["Ga", 0.0096, 0.7136, 0.765], ["Ga", 0.3928, 0.3746, 0.8422], ["O", 0.2081, 0.9578, 0.5988], ["O", 0.2449, 0.4092, 0.6933], ["O", 0.9092, 0.6046, 0.5598], ["O", 0.0535, 0.9009, 0.4579], ["O", 0.7927, 0.3779, 0.613], ["O", 0.25, 0.9478, 0.9528], ["O", 0.8557, 0.6539, 0.7549], ["O", 0.3779, 0.2111, 0.7449], ["O", 0.6851, 0.2478, 0.4585], ["Ga", 0.6443, 0.9575, 0.7282], ["O", 0.7699, 0.356, 0.8755], ["Ga", 0.2067, 0.2783, 0.6588], ["O", 0.4774, 0.2781, 0.5459], ["O", 0.5066, 0.8502, 0.7348], ["O", 0.4444, 0.5382, 0.5475], ["O", 0.4805, 0.9877, 0.8056], ["O", 0.2234, 0.0183, 0.7695], ["Ga", 0.4426, 0.8263, 0.7882], ["O", 0.6241, 0.6222, 0.9891], ["O", 0.7863, 0.4826, 0.9546], ["O", 0.764, 0.8907, 0.6928], ["Ga", 0.3615, 0.9128, 0.5682], ["O", 0.628, 0.866, 0.8781], ["O", 0.0267, 0.9301, 0.692], ["O", 0.6494, 0.6312, 0.5946], ["O", 0.644, 0.6266, 0.4331], ["O", 0.8825, 0.1699, 0.6784], ["O", 0.476, 0.3446, 0.8906], ["O", 0.0151, 0.5489, 0.469], ["Zn", 0.3231, 0.1749, 0.5214], ["O", 0.348, 0.7344, 0.58], ["Ga", 0.5128, 0.6947, 0.5606], ["O", 0.425, 0.3919, 0.9818], ["O", 0.6227, 0.1494, 0.8561], ["Ga", 0.708, 0.6935, 0.7929], ["Ga", 0.0603, 0.8835, 0.5904], ["Ga", 0.404, 0.321, 0.5958], ["Ga", 0.5317, 0.1918, 0.9042], ["Ga", 0.8693, 0.9867, 0.7846], ["O", 0.5246, 0.8685, 0.5518], ["O", 0.5569, 0.8261, 0.6496], ["Ga", 0.5679, 0.9977, 0.6389], ["O", 0.7404, 0.0786, 0.7527], ["O", 0.9714, 0.3546, 0.543], ["O", 0.8337, 0.2895, 0.7889], ["O", 0.2433, 0.7438, 0.4722], ["O", 0.2709, 0.4942, 0.8552], ["Ga", 0.1292, 0.7958, 0.6777], ["O", 0.2164, 0.277, 0.9044], ["Ga", 0.4712, 0.2267, 0.6975], ["O", 0.7134, 0.5937, 0.6716], ["O", 0.2772, 0.7744, 0.7968], ["O", 0.8238, 0.3768, 0.7082], ["O", 0.5428, 0.4176, 0.8155], ["Ga", 0.6506, 0.4791, 0.8586], ["Ga", 0.6663, 0.4898, 0.6275], ["O", 0.794, 0.7946, 0.4648], ["Ga", 0.8812, 0.3915, 0.9208], ["O", 0.1499, 0.505, 0.5556], ["O", 0.551, 0.5759, 0.8933], ["O", 0.212, 0.002, 0.8588], ["O", 0.6328, 0.6902, 0.516], ["O", 0.768, 0.5939, 0.8369], ["O", 0.7233, 0.0271, 0.6239], ["Ga", 0.3207, 0.9349, 0.9025], ["O", 0.4969, 0.4543, 0.4644], ["O", 0.9017, 0.8503, 0.9871], ["Ga", 0.8062, 0.3234, 0.5566], ["O", 0.339, 0.5026, 0.7763], ["Ga", 0.0107, 0.515, 0.5225], ["O", 0.7861, 0.9107, 0.5343], ["Ga", 0.8275, 0.2144, 0.7322], ["Ga", 0.1816, 0.1776, 0.8619], ["Ga", 0.3669, 0.1056, 0.7882], ["O", 0.2494, 0.5214, 0.9434], ["Ga", 0.7762, 0.218, 0.839], ["O", 0.6413, 0.577, 0.7547], ["Ga", 0.6487, 0.9831, 0.8359], ["Ga", 0.53, 0.4151, 0.5168], ["O", 0.0349, 0.2192, 0.8398], ["O", 0.0629, 0.3021, 0.6293], ["Ga", 0.9136, 0.8857, 0.4943], ["O", 0.0731, 0.6247, 0.8099], ["O", 0.9807, 0.1178, 0.7566], ["O", 0.593, 0.9857, 0.4705], ["O", 0.0931, 0.7402, 0.6239]]}, "structure_after_r2scan": {"lattice_angstrom": [[10.88, 0.0, 0.0], [0.0, 10.88, 0.0], [0.0, 0.0, 32.243]], "sites_fractional": [["Si", 0.9852, 0.0525, 0.439], ["Si", 0.2264, 0.227, 0.4297], ["Si", 0.971, 0.4764, 0.4253], ["Si", 0.2827, 0.7714, 0.4258], ["Si", 0.4994, 0.971, 0.4255], ["Si", 0.7592, 0.2785, 0.4175], ["Si", 0.5333, 0.5172, 0.4229], ["Si", 0.7368, 0.729, 0.4207], ["Si", 0.1271, 0.3742, 0.3859], ["Si", 0.3796, 0.1247, 0.3878], ["Si", 0.1478, 0.8619, 0.3767], ["Si", 0.3785, 0.6221, 0.3828], ["Si", 0.6258, 0.3837, 0.3748], ["Si", 0.8765, 0.1253, 0.38], ["Si", 0.6298, 0.8711, 0.3791], ["Si", 0.8807, 0.6228, 0.3809], ["Si", 0.0045, 0.2526, 0.3393], ["Si", 0.2573, 0.007, 0.3394], ["Si", 0.0022, 0.7509, 0.3388], ["Si", 0.2486, 0.4988, 0.3404], ["Si", 0.4967, 0.2477, 0.3393], ["Si", 0.7517, 0.9997, 0.338], ["Si", 0.4987, 0.749, 0.338], ["Si", 0.7551, 0.5061, 0.3357], ["Si", 0.125, 0.125, 0.2952], ["Si", 0.375, 0.375, 0.2952], ["Si", 0.125, 0.625, 0.2952], ["Si", 0.375, 0.875, 0.2952], ["Si", 0.625, 0.125, 0.2952], ["Si", 0.875, 0.375, 0.2952], ["Si", 0.625, 0.625, 0.2952], ["Si", 0.875, 0.875, 0.2952], ["Si", 0.0, 0.0, 0.2531], ["Si", 0.25, 0.25, 0.2531], ["Si", 0.0, 0.5, 0.2531], ["Si", 0.25, 0.75, 0.2531], ["Si", 0.5, 0.0, 0.2531], ["Si", 0.75, 0.25, 0.2531], ["Si", 0.5, 0.5, 0.2531], ["Si", 0.75, 0.75, 0.2531], ["Si", 0.125, 0.375, 0.2109], ["Si", 0.375, 0.125, 0.2109], ["Si", 0.125, 0.875, 0.2109], ["Si", 0.375, 0.625, 0.2109], ["Si", 0.625, 0.375, 0.2109], ["Si", 0.875, 0.125, 0.2109], ["Si", 0.625, 0.875, 0.2109], ["Si", 0.875, 0.625, 0.2109], ["Si", 0.0, 0.25, 0.1687], ["Si", 0.25, 0.0, 0.1687], ["Si", 0.0, 0.75, 0.1687], ["Si", 0.25, 0.5, 0.1687], ["Si", 0.5, 0.25, 0.1687], ["Si", 0.75, 0.0, 0.1687], ["Si", 0.5, 0.75, 0.1687], ["Si", 0.75, 0.5, 0.1687], ["Si", 0.125, 0.125, 0.1265], ["Si", 0.375, 0.375, 0.1265], ["Si", 0.125, 0.625, 0.1265], ["Si", 0.375, 0.875, 0.1265], ["Si", 0.625, 0.125, 0.1265], ["Si", 0.875, 0.375, 0.1265], ["Si", 0.625, 0.625, 0.1265], ["Si", 0.875, 0.875, 0.1265], ["Si", 0.9953, 0.0049, 0.0853], ["Si", 0.2487, 0.2541, 0.0804], ["Si", 0.9987, 0.4966, 0.084], ["Si", 0.2514, 0.7521, 0.084], ["Si", 0.498, 0.0029, 0.0818], ["Si", 0.7523, 0.2462, 0.0831], ["Si", 0.4936, 0.5024, 0.0822], ["Si", 0.7485, 0.7493, 0.0868], ["Si", 0.117, 0.382, 0.0358], ["Si", 0.373, 0.126, 0.0362], ["Si", 0.1243, 0.8828, 0.0459], ["Si", 0.3624, 0.6286, 0.0364], ["Si", 0.6272, 0.3741, 0.0433], ["Si", 0.8713, 0.1168, 0.0381], ["Si", 0.63, 0.8709, 0.0432], ["Si", 0.8665, 0.6208, 0.0454], ["Si", 0.0097, 0.2286, 0.996], ["Si", 0.2144, 0.0185, 0.9976], ["Si", 0.9931, 0.7541, 0.0103], ["Si", 0.1949, 0.5502, 0.9934], ["Si", 0.4959, 0.2709, 0.9983], ["Si", 0.7838, 0.9499, 0.9977], ["Si", 0.5228, 0.7323, 0.0009], ["Si", 0.7252, 0.5205, 0.0009], ["O", 0.3393, 0.7934, 0.8789], ["Ga", 0.0726, 0.032, 0.7285], ["Zn", 0.4225, 0.4745, 0.9356], ["O", 0.4641, 0.3787, 0.7143], ["O", 0.2474, 0.8596, 0.6801], ["O", 0.667, 0.4331, 0.5334], ["Ga", 0.5745, 0.9272, 0.9328], ["Ga", 0.9724, 0.2616, 0.7905], ["O", 0.388, 0.0059, 0.6147], ["O", 0.1521, 0.1044, 0.6834], ["O", 0.3332, 0.2219, 0.6498], ["O", 0.8835, 0.0577, 0.4777], ["O", 0.065, 0.6704, 0.7202], ["Zn", 0.7114, 0.1116, 0.4905], ["Zn", 0.9035, 0.5459, 0.8461], ["Ga", 0.8698, 0.3335, 0.6574], ["Ga", 0.3622, 0.4646, 0.6702], ["Ga", 0.9137, 0.6276, 0.6203], ["Ga", 0.7358, 0.525, 0.7242], ["O", 0.9762, 0.8629, 0.7911], ["O", 0.3631, 0.614, 0.6923], ["O", 0.9505, 0.2706, 0.9519], ["O", 0.9127, 0.9905, 0.6084], ["O", 0.5167, 0.0643, 0.6944], ["Ga", 0.6065, 0.8603, 0.5097], ["Ga", 0.1363, 0.898, 0.8153], ["O", 0.2723, 0.4536, 0.6168], ["Ga", 0.1449, 0.4347, 0.9029], ["Ga", 0.7707, 0.021, 0.5777], ["O", 0.4892, 0.3946, 0.6337], ["O", 0.4925, 0.7981, 0.9561], ["O", 0.7367, 0.1615, 0.5487], ["O", 0.0869, 0.6571, 0.9852], ["O", 0.2147, 0.24, 0.5731], ["Ga", 0.7087, 0.5964, 0.5467], ["O", 0.2638, 0.9845, 0.5207], ["O", 0.935, 0.5042, 0.6594], ["Ga", 0.3948, 0.7716, 0.6899], ["O", 0.8078, 0.7559, 0.6241], ["Zn", 0.0557, 0.494, 0.7068], ["O", 0.0506, 0.3642, 0.7553], ["Ga", 0.0795, 0.3359, 0.5778], ["Ga", 0.6792, 0.7509, 0.6587], ["O", 0.5066, 0.7038, 0.8187], ["O", 0.9804, 0.4686, 0.8928], ["Zn", 0.2274, 0.342, 0.7539], ["O", 0.8675, 0.3703, 0.4356], ["O", 0.1083, 0.1354, 0.4424], ["Ga", 0.2448, 0.0057, 0.6472], ["O", 0.6876, 0.8596, 0.7888], ["O", 0.0181, 0.8493, 0.5325], ["O", 0.7871, 0.037, 0.8364], ["Ga", 0.2082, 0.5918, 0.8117], ["O", 0.3928, 0.8697, 0.4371], ["O", 0.2812, 0.217, 0.8256], ["Ga", 0.4665, 0.4695, 0.7646], ["Ga", 0.2606, 0.5668, 0.5742], ["O", 0.1173, 0.1281, 0.9853], ["O", 0.7158, 0.9837, 0.9541], ["Ga", 0.154, 0.8797, 0.4952], ["Ga", 0.8381, 0.9912, 0.6641], ["O", 0.4441, 0.0303, 0.9141], ["Ga", 0.4905, 0.7252, 0.878], ["O", 0.5728, 0.2101, 0.9597], ["O", 0.2833, 0.2661, 0.4735], ["Ga", 0.9716, 0.7024, 0.7673], ["Ga", 0.3578, 0.3578, 0.8478], ["O", 0.173, 0.9496, 0.599], ["O", 0.2068, 0.3984, 0.6936], ["O", 0.8736, 0.5978, 0.5597], ["O", 0.033, 0.9117, 0.4538], ["O", 0.7548, 0.3716, 0.6149], ["O", 0.2354, 0.9395, 0.9559], ["O", 0.8161, 0.6448, 0.757], ["O", 0.3323, 0.1959, 0.7446], ["O", 0.6705, 0.2336, 0.4539], ["Ga", 0.6097, 0.9407, 0.734], ["O", 0.7448, 0.3446, 0.8785], ["Ga", 0.1666, 0.2627, 0.6622], ["O", 0.4439, 0.2744, 0.5477], ["O", 0.4678, 0.8361, 0.7382], ["O", 0.4047, 0.5366, 0.5437], ["O", 0.4493, 0.9795, 0.8071], ["O", 0.1873, 0.0042, 0.7725], ["Ga", 0.406, 0.8154, 0.7928], ["O", 0.6167, 0.6196, 0.9895], ["O", 0.7749, 0.4783, 0.9561], ["O", 0.7263, 0.8814, 0.6951], ["Ga", 0.3258, 0.9079, 0.5692], ["O", 0.6043, 0.8591, 0.8797], ["O", 0.9874, 0.9194, 0.6941], ["O", 0.6066, 0.6164, 0.5937], ["O", 0.636, 0.6233, 0.4337], ["O", 0.8445, 0.1606, 0.68], ["O", 0.4613, 0.3394, 0.8926], ["O", 0.0003, 0.5396, 0.4704], ["Zn", 0.29, 0.1716, 0.5222], ["O", 0.3128, 0.7288, 0.579], ["Ga", 0.4772, 0.689, 0.5599], ["O", 0.408, 0.3824, 0.9838], ["O", 0.5956, 0.1423, 0.8581], ["Ga", 0.6705, 0.68, 0.7955], ["Ga", 0.0257, 0.8756, 0.5901], ["Ga", 0.3671, 0.3112, 0.5978], ["Ga", 0.5144, 0.1857, 0.9079], ["Ga", 0.8362, 0.9753, 0.7861], ["O", 0.4888, 0.8644, 0.5521], ["O", 0.5196, 0.8143, 0.6522], ["Ga", 0.5316, 0.9857, 0.6429], ["O", 0.7063, 0.0678, 0.7545], ["O", 0.9359, 0.3483, 0.5444], ["O", 0.7994, 0.2785, 0.7911], ["O", 0.2215, 0.7438, 0.471], ["O", 0.2432, 0.4875, 0.8563], ["Ga", 0.0892, 0.7854, 0.6792], ["O", 0.2019, 0.2773, 0.9018], ["Ga", 0.4342, 0.2137, 0.6996], ["O", 0.6742, 0.5838, 0.6739], ["O", 0.2412, 0.7628, 0.8], ["O", 0.7836, 0.3666, 0.7099], ["O", 0.5021, 0.4071, 0.8179], ["Ga", 0.6135, 0.4616, 0.862], ["Ga", 0.6273, 0.4826, 0.6297], ["O", 0.7841, 0.7919, 0.4641], ["Ga", 0.8607, 0.3798, 0.9228], ["O", 0.1137, 0.4998, 0.5576], ["O", 0.5238, 0.5693, 0.8964], ["O", 0.1819, 0.996, 0.8625], ["O", 0.604, 0.6912, 0.5162], ["O", 0.7314, 0.5756, 0.8381], ["O", 0.6857, 0.0162, 0.6258], ["Ga", 0.2999, 0.9335, 0.905], ["O", 0.4847, 0.45, 0.4637], ["O", 0.895, 0.8491, 0.9861], ["Ga", 0.771, 0.3209, 0.5592], ["O", 0.2997, 0.497, 0.7747], ["Ga", 0.977, 0.508, 0.5237], ["O", 0.7548, 0.9144, 0.5336], ["Ga", 0.7888, 0.2048, 0.7343], ["Ga", 0.1482, 0.1692, 0.8637], ["Ga", 0.3314, 0.0936, 0.7891], ["O", 0.2325, 0.5148, 0.9446], ["Ga", 0.7515, 0.2066, 0.8423], ["O", 0.6008, 0.5662, 0.7566], ["Ga", 0.6163, 0.9763, 0.8378], ["Ga", 0.4933, 0.4094, 0.5173], ["O", 0.9996, 0.2109, 0.8425], ["O", 0.026, 0.2903, 0.6308], ["Ga", 0.8881, 0.888, 0.4948], ["O", 0.0363, 0.6075, 0.8104], ["O", 0.9464, 0.1078, 0.7585], ["O", 0.5757, 0.9844, 0.4712], ["O", 0.0519, 0.7342, 0.6244]]}, "definitions": "The barrier for holes is the channel's valence edge less the insulator's, and that for electrons is the insulator's conduction edge less the channel's. By our own rule, the glass's valence edge passes over one filled level for every 20 anions, which in oxides usually puts it 0.2 to 0.7 eV under the highest, and with nitrogen can put it further. Its conduction edge passes over up to as many empty levels that are spread over fewer than ten atoms.", "notes_on_the_results": {"why_null": "Most of this design's stacks have no gap, so charge can cross their interfaces and pin the line-up. The mean barriers are left null, as are those of each stack with no gap."}, "run_times": ["r²SCAN and HSE06 on the channel's crystal in our DFT code (8 atoms): 26 s on 16 vCPUs (Intel Xeon).", "melt, quench and vibrations of the glass with PET-MAD, 6 runs (125 atoms): 3,439 to 6,053 s each on 4 vCPUs (AMD EPYC).", "r²SCAN relaxation of the glass in our DFT code, 6 runs (125 atoms): 181 to 2,548 s each on 16 vCPUs (AMD EPYC, Intel Xeon).", "levels of the glass in our DFT code, once with HSE06 and twice with dielectric-dependent PBE0, 6 runs (125 atoms): 420 to 865 s each on 16 vCPUs (AMD EPYC, Intel Xeon).", "melt and quench of the insulator on the channel with PET-MAD, 10 runs (241 atoms): 1,138 to 1,603 s each on 16 vCPUs (AMD EPYC).", "r²SCAN relaxation of the stack in our DFT code, 10 runs (241 atoms): 120 to 418 s each on 16 vCPUs (AMD EPYC, Intel Xeon)."]}